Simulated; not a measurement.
{"property": "adsorption energy", "adsorbate": "MoOCl4", "adsorbate_name": "tetrachlorooxomolybdenum", "adsorbate_formula": "Cl4MoO", "surface": "α-quartz SiO₂(0001) with 9.7 geminal silanols per nm²", "series": ["Adsorption of compounds of Mo on α-quartz SiO₂(0001) with 9.7 geminal silanols per nm², changing the ligands", "Adsorption of MoOCl4 on hydroxylated SiO₂, changing its form and face"], "definition": "The energy of the slab with one adsorbate, less those of the relaxed clean slab and the free adsorbate, so that a negative one means binding. It has no zero-point, thermal or spin–orbit term.", "method": "Plane-wave PAW DFT, with a dipole correction and Gaussian smearing of 0.01 eV, extrapolated to none. r²SCAN+rVV10 relaxed the slabs at a cutoff of 570 eV with the Γ point. rev-vdW-DF2, RPBE-D3, HSE06-D3 and ωB97M-V are self-consistent single points on those structures, at 510 eV (570 for ωB97M-V). D3 is the dftd3 library's, with zero damping for RPBE and Becke–Johnson damping for HSE06. The free adsorbate is in a box, at Γ. The DFT code's cutoffs are the middle of a smooth edge, and its single points have its search for lower electronic states. The slab's runs have no spin, and that with the adsorbate was tested for a magnetic state.", "slab": "The slab was cut from the bulk crystal, with five planes of Si. Its lowest layers are held at the bulk's places, and their cut bonds are capped with OH. Its top was annealed with the learned potential PET-MAD-S 1.6, and r²SCAN+rVV10 then chose among several forms. Its cell has 35 Si, 84 O and 28 H, and one adsorbate on one side, which is 0.70 per nm².", "search": "The learned potential PET-MAD with D3 and another learned potential proposed poses from 208 starts and 48 further moves. DFT took a few steps in 10 trials, and went on to relax 4. The search was for the whole molecule, and didn't look for its reactions, whose products may lie much lower. Starts were put in contact, so a barrier may lie between the gas and a structure here.", "known_errors": "Against 14 measured energies of small molecules on hydroxylated silica, r²SCAN+rVV10 failed our check. It missed them by 0.51 eV on average (95% of their mean), mostly binding too strongly, and changes between like cases by 0.30 eV (326%). The other methods' errors in the energies were 83% in rev-vdW-DF2, 78% in RPBE-D3, 101% in HSE06-D3 and 93% in ωB97M-V. All but one of those cases set a powder against the best site of a small patch of glass, which has deep hollows and strained Si. They leave out additions across a Si–O bond, by a rule made after the first results. On quartz, the one crystal, r²SCAN+rVV10's error was 5%. None of those adsorbates had Cl or Mo. In 76 adsorptions of molecules on silicon and, less often, its oxide and nitride, mostly weak ones, the mean differences from our values corrected to CCSD(T) were 8% (0.05 eV) for r²SCAN+rVV10, 10% for rev-vdW-DF2, 12% for ωB97M-V, 15% for RPBE-D3 and 17% for HSE06-D3. In 70 random cases, two searches that were at least as thorough as this one differed by over 0.05 eV in five (by up to 1.2 eV, or about 50%), and in a sixth only one of them found a minimum with the molecule whole. So a lower structure is missed in a few per cent or more. In 25 cases, 1.3 to 2 times the area moved the energy by 0.02 eV on average (1%), and 0.19 at most. In 27 cases on nine crystalline faces, a slab half as thick again moved it by 0.01 eV on average (1%) and 0.08 at most, but on rutile TiO₂(110) the thickness moved it by up to 0.3 eV (12%).", "adsorption_energy_eV": {"r²SCAN+rVV10": -0.8, "rev-vdW-DF2": -0.61, "RPBE-D3": -0.61, "HSE06-D3": -0.81, "ωB97M-V": -0.84}, "agreement": "The 5 functionals agree on the sign. They span 0.23 eV, or 29% of r²SCAN+rVV10's value.", "log10_of_the_desorption_rate_per_s": {"about": "Only an estimate, which takes the binding energy for the barrier. Its prefactor of 1e16 per second is assumed, and could be off by two or three powers of ten. Each 0.1 eV of error in the energy is about another, and r²SCAN+rVV10 mostly binds too strongly, so the true rate is probably higher, and may lie outside the range. A reaction may come first.", "150 °C": {"r²SCAN+rVV10": 6, "range_over_the_functionals": [6, 9]}, "300 °C": {"r²SCAN+rVV10": 9, "range_over_the_functionals": [9, 11]}}, "in_r²SCAN+rVV10": {"geometry": {"about": "A bond here is a distance within 0.4 Å of the sum of two covalent radii, or 0.3 Å with H.", "binding": "Its Mo is bonded to 1 O of the surface. It accepts 1 hydrogen bond.", "bonds_to_the_surface": {"adsorbate Mo (which had bonds to 4 Cl and 1 O) to surface O (which had bonds to 1 H and 1 Si)": {"ang": [2.47], "bond_index_ICOBI": [0.15]}}, "hydrogen_bonds_ang": [{"surface O–H···Cl": 2.23}], "height_of_its_lowest_Cl_over_the_outermost_O_ang": 2.09, "its_most_changed_bonds_free_and_adsorbed_ang": {"Mo–Cl": [[2.289, 2.35], [2.289, 2.315], [2.289, 2.291], [2.289, 2.29]], "Mo–O": [[1.651, 1.651]]}, "largest_move_in_the_slab_but_for_H_ang": {"O": 0.6}, "shortest_distance_to_its_periodic_images_ang": 8.32}, "parts_of_the_energy_eV": {"straining_the_slab": 0.27, "straining_the_adsorbate": 0.18, "joining_the_two_in_those_shapes": -1.25}, "rVV10's_term_within_the_whole_eV": -0.41, "bader_charges_e": {"net_on_the_adsorbate's_atoms": -0.01, "at_its_closest_bonds_before_and_after": {"adsorbate Mo (which had bonds to 4 Cl and 1 O)": [2.39, 2.45], "surface O (which had bonds to 1 H and 1 Si)": [-1.47, -1.48]}}, "dipole_of_the_free_adsorbate_debye": 0.21, "shift_of_the_vacuum_level_on_adsorption_eV": 0.16, "vibrations": {"about": "Harmonic and unscaled. The slab is fixed but for atoms bonded to the adsorbate (unless 6.5 or more times as heavy as their partner), so some modes are partly the slab's. The zero-point change is with all of it fixed. The adsorbed list has only modes with over 12% of their kinetic energy on the adsorbate, so it may lack the Mo–O stretching against the surface, in which mostly the slab's lighter atom moves. Modes against the surface are rough, and those under 100 cm⁻¹ aren't listed.", "free_per_cm": [1054, 408, 406, 394, 307, 260, 259, 224, 175, 158, 157], "adsorbed_per_cm": [1050, 390, 382, 361, 297, 266, 261, 205, 181, 153, 143, 118], "change_of_zero_point_energy_on_adsorption_eV": 0.02}, "other_relaxed_structures": [{"binding": "Its Mo is bonded to 1 O of the surface. It accepts 1 hydrogen bond.", "closest_bonds": ["adsorbate Mo (which had bonds to 4 Cl and 1 O) to surface O (which had bonds to 1 H and 1 Si), 2.54 Å"], "energy_from_the_same_zero_eV": -0.69}], "structure": {"about": "In Å, from the slab's nearest atom, with z along the outward normal.", "cell_ang": [[12.878, 0.0, 0.0], [-6.439, 11.153, 0.0], [0.0, 0.0, 30.0]], "adsorbate": ["Mo -0.07 -2.51 2.32", "O 0.03 -2.22 3.94", "Cl -2.05 -3.65 2.20", "Cl 1.04 -4.51 2.22", "Cl -1.26 -0.56 1.76", "Cl 1.88 -1.46 1.62"], "nearest_atoms_of_the_slab": ["H 0.00 0.00 0.00", "O -0.27 -2.70 -0.14", "H 1.20 -5.26 -0.53", "H -1.22 -2.67 -0.38", "H -3.53 -3.59 -0.48", "H 2.51 0.86 -0.31", "O 1.61 -4.45 -0.89", "O 0.48 0.50 -0.68", "O -3.10 -2.74 -0.73", "O 1.86 -2.12 -1.80", "H 4.70 -1.98 -0.41", "H 3.43 -3.95 -0.37", "O 3.46 1.06 -0.32", "O 0.75 -6.97 -0.32", "O -3.90 -5.34 -0.34", "Si 0.73 -3.18 -1.37", "H -2.12 2.45 -0.35", "O -1.16 2.64 -0.33", "O -2.63 -0.54 -1.85", "H -0.21 -7.13 -0.33"]}}, "orbital_levels_from_the_vacuum_eV": {"about": "A thin slab's edges differ from a thick crystal's, and may be those of either face. An empty level within 1.2 eV of the vacuum is left out.", "r²SCAN+rVV10": {"clean_slab_over_the_whole_zone": {"highest_filled": -8.37, "lowest_empty": -1.91}, "free_adsorbate": {"highest_filled": -7.88, "lowest_empty": -6.22}, "with_the_adsorbate_on_the_mesh": {"highest_filled": -8.1, "lowest_empty": -6.31, "shares_of_those_on_the_adsorbate": [0.96, 0.98]}}, "HSE06": {"clean_slab_over_the_whole_zone": {"highest_filled": -9.29, "lowest_empty": -1.64}, "free_adsorbate": {"highest_filled": -8.49, "lowest_empty": -6.0}, "with_the_adsorbate_on_the_mesh": {"highest_filled": -8.68, "lowest_empty": -6.07, "shares_of_those_on_the_adsorbate": [0.97, 0.98]}}}, "runs_below": "They are those on the slab with its adsorbate, and any that ran out of memory. The references' had like inputs, and are left out with their warnings. The first steps were stopped after six on purpose, which the DFT code can call a failure.", "run_times": ["relaxations with a learned potential, and not DFT (153 atoms): 41 s on one shared H100.", "search for poses with the learned potential PET-MAD-S 1.6.0 and D3 (153 atoms): 1,754 s on 16 vCPUs (AMD EPYC).", "r²SCAN+rVV10 first steps from several poses in the DFT code, 3 runs (153 atoms): 125 to 642 s each on 8 vCPUs (AMD EPYC, Intel Xeon).", "r²SCAN+rVV10 relaxation, 4 runs (153 atoms): 38 to 188 s each on 8 vCPUs (AMD EPYC, Intel Xeon).", "r²SCAN+rVV10 forces at displaced structures, for vibrations, in the DFT code (153 atoms): 1,182 s on 8 vCPUs (AMD EPYC).", "r²SCAN+rVV10 single point, 2 runs (153 atoms): 217 to 378 s each on 8 vCPUs (AMD EPYC).", "rev-vdW-DF2 and RPBE single points (153 atoms): 31 s on 8 vCPUs (AMD EPYC).", "HSE06 single point (153 atoms): 280 s on 8 vCPUs (AMD EPYC).", "run in the DFT code that needed more memory: 633 s on 8 vCPUs (Intel Xeon).", "ωB97M-V single point (153 atoms): 495 s on 16 vCPUs (AMD EPYC)."]}